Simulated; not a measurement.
{"formula": "K3Ag2HP4O14", "space_group": "P-1", "property": "effective masses", "method": {"name": "r²SCAN without spin–orbit coupling or phonons, as the bare bands' conductivity masses, averaged over each edge's carriers at 300 K", "program": "The DFT code and BoltzTraP2 26.3.1"}, "notes": ["A carrier's mass is the harmonic mean over directions.", "The distance to the next band is the least at one k-point, among the states within 0.1 eV of the edge.", "The moments are held in their order, which a real crystal may have lost at 300 K. Another order, even of nearly the same energy, can halve or double a heavy mass.", "Values are capped at 50 mₑ. A heavier mass is only rough, and the interpolation's noise can make it far too light.", "The remaining notes are on the crystal's structure and ground state.", "r²SCAN can choose the wrong magnetic order, or give one to a crystal that really has none."], "caution": "Some of these results are doubtful; see the notes after them.", "structure": {"cell": {"a": 5.531, "b": 5.638, "c": 13.016, "alpha": 88.28, "beta": 79.4, "gamma": 62.04}, "sites": [["K", "1a", 0, 0, 0], ["K", "2i", 0.2026, 0.1467, 0.4417], ["Ag", "2i", 0.0169, 0.2518, 0.7271], ["H", "1e", 0.5, 0.5, 0], ["P", "2i", 0.4176, 0.5305, 0.6508], ["P", "2i", 0.4343, 0.3121, 0.8549], ["O", "2i", 0.2514, 0.8696, 0.1739], ["O", "2i", 0.2628, 0.6255, 0.3827], ["O", "2i", 0.2735, 0.1626, 0.8411], ["O", "2i", 0.2857, 0.3635, 0.6192], ["O", "2i", 0.293, 0.8115, 0.6154], ["O", "2i", 0.3436, 0.4482, 0.965], ["O", "2i", 0.3514, 0.5577, 0.7783]], "relaxed_in": "r²SCAN", "starting_structure": "a calculated one from the Open Quantum Materials Database"}, "values": {"electron_mass_mₑ": 3.3, "electron_masses_by_direction_mₑ": {"along a": 1.1, "at 4° from the normal to the ac plane": "over 50", "normal to the ab plane": "over 50"}, "electron_density_of_states_mass_mₑ": 11, "effective_density_of_conduction_states_at_300_K_per_cm3": 9.5e+20, "distance_to_the_next_conduction_band_of_its_spin_eV": 0.0, "hole_mass_mₑ": 3.7, "hole_masses_by_direction_mₑ": {"along a": 1.2, "at 10° from the normal to the ac plane": "over 50", "at 14° from the normal to the ab plane": "over 50"}, "hole_density_of_states_mass_mₑ": 12, "effective_density_of_valence_states_at_300_K_per_cm3": 1e+21, "distance_to_the_next_valence_band_of_its_spin_eV": 0.0}, "ground_state": {"method": "r²SCAN", "program": "dft", "energy_above_hull_meV_per_atom": 2, "magnetic_order": "antiferromagnetic"}, "notes_on_the_results": {"notes": ["Electrons: 1.10 mₑ along a, 200 at 4° from the normal to the ac plane and 970 normal to the ab plane, with a harmonic mean of 3.28. Their density-of-states mass, with all bands and valleys, is 11.3 mₑ. At the edge's own wavevector, the next band of its spin lies 0.01 eV higher. Among the states within 0.1 eV of the edge, that vertical distance falls to zero.", "Holes: 1.25 mₑ along a, 200 at 10° from the normal to the ac plane and 220 at 14° from the normal to the ab plane, with a harmonic mean of 3.72. Their density-of-states mass, with all bands and valleys, is 11.6 mₑ. At the edge's own wavevector, the next band of its spin lies 0.01 eV lower. Among the states within 0.1 eV of the edge, that vertical distance falls to zero.", "The gap of these bands, 0.97 eV, is well under HSE06's, 2.47, so their edges may be other states than the real ones, or have other shapes.", "The magnetic cell is twice as large as the crystal's primitive cell. That folds the bands, so the next band can be the same one, brought from another wavevector.", "The remaining notes are on the crystal's structure and ground state.", "Without a U, the gap in r²SCAN of a compound with moments on an open d shell can be several times too narrow."], "on_the_method": {"known_error": "We have no test on magnets or on bands as narrow as its electrons' and holes', whose masses depend strongly on the functional, and whose real carriers often hop as small polarons."}}, "run_times": {"this_property": ["r²SCAN single point with band energies, 8 runs (48 atoms, 72 k-points, spin-polarised): from 54 s (bands at 43 k-points) to 7.2 min (bands at 160 k-points) on 16 vCPUs, summing to 32 min.", "BoltzTraP2, band interpolation and Boltzmann transport (48 atoms, 8 bands, 549 irreducible k-points): 5 s on 4 vCPUs (AMD EPYC).", "Together these used 8.6 vCPU-hours."]}}